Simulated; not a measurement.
{"title": "On bare α-Al₂O₃(0001), one Al atom takes 3 Cl and then 2 PEt₃", "sort": "ligand addition", "process": "A model of a step in thermal atomic layer etching. Materials and reagents are varied systematically, so this pair needn't be a known or workable etch.", "surface": "bare α-Al₂O₃(0001). The reacting atom is one of the top Al atoms, chosen for its low coordination. It starts with 3 O as neighbours.", "notation": "Each energy is that of its equation's right side less the left, so it's negative where energy is released. What isn't in square brackets is a gas. PEt₃ is triethylphosphine.", "series": [{"series": "On oxides, a metal atom takes 3 Cl and then 2 PEt₃", "what_changes": "the surface", "here": "bare α-Al₂O₃(0001)"}, {"series": "On bare α-Al₂O₃(0001), one Al atom takes 3 Cl and then 2 of a neutral base", "what_changes": "the ligand", "here": "PEt₃"}, {"series": "On bare α-Al₂O₃(0001), one Al atom takes 3 Cl and then one PEt₃ after another", "what_changes": "their number", "here": 2}], "method": {"slab": "The slab was cut from the bulk crystal, with 4 Al–O₃–Al layers, of which the lowest is held. Its back is bare and relaxed. For this record DFT relaxed all but the 35 held atoms of the slab's 140 (Al₅₆O₈₄), in a periodic cell of 12.58 by 12.58 Å at 120° (1.37 nm²) that is 27.5 Å high.", "dft": "Plane-wave PAW DFT in our DFT code, with a cutoff of 570 eV (around which the plane waves fade out), the Γ point alone, Gaussian smearing of 0.02 eV and a dipole correction. Each gas is one molecule in a box, at the same cutoff. Structures were converged on r²SCAN+rVV10's own forces, to 0.03 eV/Å unless a doubt says otherwise, by our optimiser, in which a learned potential only chooses the next point. Each energy is then a single point with a search for lower electronic states, magnetic ones included. The values in HSE06-D3(BJ), rev-vdW-DF2, RPBE and ωB97M-V are such single points on r²SCAN+rVV10's structures, and not those methods' own minima or saddles. RPBE has no dispersion term, so can put a state that dispersion binds, as it does a large adsorbed molecule, far too high.", "search": "Each changed surface was searched with the potential PET-MAD-S 1.6, learned from r²SCAN without spin, with D3(BJ) added, in 480 to 1008 relaxations from random starts, short hot dynamics, ligands placed anew, hops of anions and hops of protons. Only forms in which every ligand is whole and bonded to the reacting atom, and no other metal atom has moved by over 1.6 Å, were counted. Those counts include a deeper search, from new starts and with more moves of anions, for the surface with 3 Cl and 1 PEt₃ on its Al atom and 3 H on its O atoms, the surface with 3 Cl and 2 PEt₃ on its Al atom and 3 H on its O atoms and the surface without its Al atom and with 3 H in its place. Some of its starts had the Cl and OH where other ligands' searches had put them. The vacancy was also searched without the limit on moves, which gained 0.1 eV at most. More starts were then made from these states' forms and their relatives' (with other ligands, or more or fewer, on this slab or a like one), and most were first relaxed and ranked with a second learned potential. Such a start led DFT to the given form of [the surface with 3 Cl and 2 PEt₃ on its Al atom and 3 H on its O atoms]. This record's counts and times leave out that ranking, and the starts that weren't kept. Molecules' shapes and spins were searched with the learned potential OrbMol-v2. DFT relaxed the lowest one or few of each, and its own lowest is given. A lower form may exist.", "crystal": "The bulk crystal is Al₂O₃ in the space group R-3c, relaxed in r²SCAN+rVV10, with a 5×5×5 mesh of k-points."}, "known_errors": ["This sort of step hasn't been checked against measurements on surfaces.", "A search with twice the effort and another seed led DFT to a form of one of the changed surfaces over 0.1 eV lower in 11 of 46 repeated cases (by up to 1.33 eV). Those repeats were made without any deeper search. On halides, slabs with 1.5 to 2.1 times the atoms changed 12 cases' energies by 0.076 eV on average (2.1% of their mean size), and by at most 0.22. VASP, on the same structures and where it found the same total moments, changed 26 cases' energies by 0.035 eV on average (1.3% of their mean size), and by at most 0.18. A finer k-mesh changed 24 cases' energies by 0.007 eV on average (0.2% of their mean size), and by at most 0.08.", "With two or more ligands on the atom, one search alone can miss a far lower form. ", "Molecules and crystals passed our check of the changes between like cases, against measured or tabulated enthalpies, which include the vibrations that these energies lack. r²SCAN+rVV10's mean errors, with their shares of the enthalpies' mean size, were 0.17 eV (5%) for 19 sublimations of halides, 0.10 eV (9%) for 13 gaseous dimers and adducts, 0.31 eV (33%) for 9 gas reactions that each exchange two to four F for Cl (half of it from InF₃ alone) and 0.33 eV (35%) for 4 reactions that form gaseous acetylacetonates. In the first two groups its values mostly lie above the enthalpies. On r²SCAN+rVV10's structures the four shares were 4, 8, 50 and 52% in HSE06-D3(BJ); 11, 10, 39 and 46% in rev-vdW-DF2; 43, 42, 41 and 53% in RPBE; 4, 5, 35 and 24% in ωB97M-V.", "Energies are electronic ones, extrapolated to no smearing, with no zero-point, thermal or entropy terms and no spin–orbit coupling. They hold for this slab and coverage, and the slab's size wasn't varied for this case.", "These are differences between minima. No barrier was calculated, nor any decomposition of the ligands, and each gas is the one written molecule, though some would condense or form larger ones."], "doubts": ["Some of these results are doubtful; see the notes after them."], "values": [{"quantity": "energy to take up the last ligand", "definition": "[the surface with 3 Cl and 1 PEt₃ on its Al atom and 3 H on its O atoms] + PEt₃ → [the surface with 3 Cl and 2 PEt₃ on its Al atom and 3 H on its O atoms]", "eV": {"r²SCAN+rVV10": -0.63, "HSE06-D3(BJ)": -0.82, "rev-vdW-DF2": -0.53, "RPBE": 0.69, "ωB97M-V": -0.62}, "agreement": "The 4 methods with dispersion agree on the sign, and span 0.29 eV, or 46% of r²SCAN+rVV10's value. RPBE, without dispersion, has the opposite sign to r²SCAN+rVV10."}, {"quantity": "energy for the atom to leave with its ligands", "definition": "[the surface with 3 Cl and 2 PEt₃ on its Al atom and 3 H on its O atoms] → [the surface without its Al atom and with 3 H in its place] + AlCl₃(PEt₃)₂", "eV": {"r²SCAN+rVV10": 2.82, "HSE06-D3(BJ)": 3.34, "rev-vdW-DF2": 2.52, "RPBE": 0.11, "ωB97M-V": 2.91}, "agreement": "The 4 methods with dispersion agree on the sign, and span 0.82 eV, or 29% of r²SCAN+rVV10's value. RPBE, without dispersion, has the same sign as r²SCAN+rVV10."}, {"quantity": "energy of the whole removal from this site", "definition": "[the starting surface] + 3 HCl + 2 PEt₃ → [the surface without its Al atom and with 3 H in its place] + AlCl₃(PEt₃)₂", "eV": {"r²SCAN+rVV10": -3.9, "HSE06-D3(BJ)": -3.84, "rev-vdW-DF2": -3.48, "RPBE": -2.51, "ωB97M-V": -3.64}, "agreement": "The 4 methods with dispersion agree on the sign, and span 0.42 eV, or 11% of r²SCAN+rVV10's value. RPBE, without dispersion, has the same sign as r²SCAN+rVV10."}, {"quantity": "energy of the whole removal from the bulk crystal", "definition": "[one Al atom's share of the bulk crystal] + 3 HCl + 2 PEt₃ → AlCl₃(PEt₃)₂ + 1.5 H₂O", "eV": {"r²SCAN+rVV10": -0.98, "HSE06-D3(BJ)": -1.07, "rev-vdW-DF2": -0.92, "RPBE": -0.81, "ωB97M-V": -0.8}, "agreement": "The 4 methods with dispersion agree on the sign, and span 0.27 eV, or 28% of r²SCAN+rVV10's value. RPBE, without dispersion, has the same sign as r²SCAN+rVV10."}], "notes": ["In the search for the surface with 3 Cl and 1 PEt₃ on its Al atom and 3 H on its O atoms, the learned potential met a form 3.05 eV below its own lowest, in which a ligand was no longer bonded to the reacting atom, and which DFT didn't calculate (DFT met a form 0.67 eV lower in which a ligand was no longer bonded to the reacting atom). That form was passed over, so the state may be metastable.", "With 3 Cl and 1 PEt₃, the Al atom has moved 4.7 Å from its site, and is already partly removed.", "With 3 Cl and 1 PEt₃, a ligand is mainly bonded to a neighbouring Al atom.", "In the search for the surface with 3 Cl and 2 PEt₃ on its Al atom and 3 H on its O atoms, the learned potential met a form 4.45 eV below the given one, in which a ligand was no longer bonded to the reacting atom, and which DFT didn't calculate. That form was passed over, so the state may be metastable.", "With 3 Cl and 2 PEt₃, the Al atom has moved 5.5 Å from its site, and is already partly removed.", "In r²SCAN+rVV10 the first PEt₃'s uptake costs 0.95 eV. So the state with one may be a forced one, or have a lower form, which makes the second's uptake look stronger."], "states": {"about": "All of these are r²SCAN+rVV10's, unless a key names another method. An atom's number is its place in the cell, and a bonded neighbour is any atom within about 1.3 times the sum of the covalent radii. A slab's gap and edges are those of the whole thin slab at its k-points, surface states and underside included, so they aren't the material's own. Where a molecule has no bound empty level, its LUMO is a state of its box. The dipole is the whole cell's, and is positive where its positive end is on top. Numbers differ from state to state. Positions are those of the reacting atom, its ligands and their bonded neighbours, or of the atoms around a vacancy, with the vacuum along +z.", "each": [{"state": "the starting surface", "formula": "Al₅₆O₈₄", "bonded_neighbours_Å": {"Al139": "O130 1.69, O126 1.69, O118 1.69"}, "bonds_that_tie_it_to_the_surface_Å": {"Al139": [1.69, 1.69, 1.69]}, "bader_charges_e": {"Al139": 2.55}, "gap_eV": {"r²SCAN+rVV10": 5.37, "HSE06-D3(BJ)": 6.18}, "band_edges_from_the_vacuum_eV": {"r²SCAN+rVV10": {"highest_filled": -6.65, "lowest_empty": -1.28}, "HSE06-D3(BJ)": {"highest_filled": -7.37, "lowest_empty": -1.19}}, "dipole_e_Å": 0.01, "positions_Å": "O118 10.56 3.56 12.62; O126 8.71 5.81 12.62; O130 7.69 3.08 12.62; Al139 8.98 4.15 12.76"}, {"state": "the surface with 3 Cl and 1 PEt₃ on its Al atom and 3 H on its O atoms", "formula": "Al₅₆PC₆H₁₈O₈₄Cl₃", "other_starts_relaxed_by_dft_lie_higher_by_eV": [0.22, 0.22, 0.31, 0.77, 0.82, 0.88], "bonded_neighbours_Å": {"Al139": "O123 1.78, Cl142 2.16, Cl144 2.37, Cl143 2.74, P146 2.42", "H141": "O118 0.96", "H145": "O130 0.96", "H168": "O126 0.97"}, "bonds_that_tie_it_to_the_surface_Å": {"Al139": [1.78]}, "ligands'_bonds_to_metal_atoms_Å": ["Cl: Cl142–Al139 2.16", "Cl: Cl143–Al136 2.19, Cl143–Al139 2.74", "Cl: Cl144–Al137 2.23, Cl144–Al139 2.37", "PEt₃: P146–Al139 2.42"], "rise_from_its_starting_place_Å": 2.09, "bader_charges_e": {"Al139": 2.44, "Cl142": -0.82, "Cl143": -0.84, "Cl144": -0.85, "P146": 1.35, "sum over the ligands": -2.42}, "gap_eV": {"r²SCAN+rVV10": 5.3, "HSE06-D3(BJ)": 6.15}, "dipole_e_Å": 0.21}, {"state": "the surface with 3 Cl and 2 PEt₃ on its Al atom and 3 H on its O atoms", "formula": "Al₅₆P₂C₁₂H₃₃O₈₄Cl₃", "other_starts_relaxed_by_dft_lie_higher_by_eV": [0.06, 0.09, 0.18], "bonded_neighbours_Å": {"Al139": "Cl144 2.18, Cl146 2.32, Cl145 2.36, P147 2.52, P169 2.54", "H141": "O126 0.96", "H142": "O130 0.97", "H143": "O118 0.96"}, "bonds_that_tie_it_to_the_surface_Å": {"Al139": "none"}, "ligands'_bonds_to_metal_atoms_Å": ["Cl: Cl144–Al139 2.18", "Cl: Cl145–Al136 2.33, Cl145–Al139 2.36", "Cl: Cl146–Al137 2.34, Cl146–Al139 2.32", "PEt₃: P147–Al139 2.52", "PEt₃: P169–Al139 2.54"], "rise_from_its_starting_place_Å": 3.59, "bader_charges_e": {"Al139": 2.38, "Cl144": -0.83, "Cl145": -0.86, "Cl146": -0.85, "P147": 1.4, "P169": 1.43, "sum over the ligands": -2.36}, "gap_eV": {"r²SCAN+rVV10": 4.84, "HSE06-D3(BJ)": 5.8}, "band_edges_from_the_vacuum_eV": {"r²SCAN+rVV10": {"highest_filled": -5.96, "lowest_empty": -1.12}, "HSE06-D3(BJ)": {"highest_filled": -6.75, "lowest_empty": -0.94}}, "dipole_e_Å": 0.38, "positions_Å": "O118 10.50 3.55 12.59; O126 8.72 5.77 12.56; O130 7.70 3.12 12.60; Al136 5.42 1.05 13.12; Al137 4.48 5.67 13.11; Al139 4.93 3.21 16.36; H141 8.90 6.12 13.43; H142 8.44 3.75 12.65; H143 10.78 3.23 13.45; Cl144 4.81 3.62 18.49; Cl145 5.51 1.11 15.45; Cl146 4.45 5.28 15.42; P147 2.54 2.43 16.28; C148 2.26 0.77 15.57; C149 0.81 0.27 15.62; C150 1.43 3.57 15.38; C151 0.96 4.79 16.15; C152 1.82 2.31 17.96; C153 2.35 1.14 18.78; H154 2.93 0.09 16.10; H155 2.59 0.80 14.53; H156 0.41 0.27 16.64; H157 0.77 -0.74 15.23; H158 0.16 0.87 14.98; H159 0.57 2.98 15.05; H160 1.95 3.87 14.47; H161 0.37 5.42 15.47; H162 0.32 4.53 17.00; H163 1.79 5.39 16.52; H164 0.73 2.23 17.83; H165 2.02 3.26 18.47; H166 2.07 0.18 18.33; H167 1.93 1.16 19.78; H168 3.43 1.17 18.86; P169 7.42 3.69 16.38; C170 8.52 2.44 15.62; C171 10.02 2.68 15.80; C172 7.85 5.27 15.56; C173 7.57 6.53 16.37; C174 8.08 3.86 18.09; C175 8.12 2.54 18.85; H176 8.23 1.47 16.02; H177 8.26 2.43 14.56; H178 10.34 2.55 16.84; H179 10.57 1.96 15.19; H180 10.33 3.68 15.49; H181 8.92 5.21 15.31; H182 7.30 5.26 14.62; H183 7.71 7.41 15.74; H184 8.24 6.62 17.23; H185 6.54 6.55 16.74; H186 9.09 4.29 18.00; H187 7.46 4.59 18.61; H188 8.79 1.82 18.37; H189 8.49 2.70 19.87; H190 7.13 2.10 18.92"}, {"state": "PEt₃", "formula": "PC₆H₁₅", "other_starts_relaxed_by_dft_lie_higher_by_eV": [0.1], "bader_charges_e": {"P1": 1.51}}, {"state": "the surface without its Al atom and with 3 H in its place", "formula": "Al₅₅H₃O₈₄", "bonded_neighbours_Å": {"H140": "O130 0.96", "H141": "O126 0.97", "H142": "O118 0.96", "O130": "H140 0.96, Al111 1.80, Al102 1.89", "O118": "H142 0.96, Al107 1.80, Al104 1.89", "O126": "H141 0.97, Al112 1.79, Al105 1.86"}, "gap_eV": {"r²SCAN+rVV10": 5.38, "HSE06-D3(BJ)": 6.21}, "dipole_e_Å": 0.02, "positions_Å": "O118 10.51 3.57 12.57; O126 8.73 5.80 12.60; O130 7.70 3.14 12.57; H140 7.38 3.18 13.48; H141 8.92 4.85 12.69; H142 10.59 3.30 13.48"}, {"state": "AlCl₃(PEt₃)₂", "formula": "AlP₂C₁₂H₃₀Cl₃", "other_starts_relaxed_by_dft_lie_higher_by_eV": [0.08], "bonded_neighbours_Å": {"Al1": "Cl3 2.19, Cl2 2.20, Cl4 2.20, P27 2.49, P5 2.50"}, "bader_charges_e": {"Al1": 2.44, "Cl2": -0.84, "Cl3": -0.84, "Cl4": -0.84, "P5": 1.45, "P27": 1.47}, "homo_lumo_gap_eV": {"r²SCAN+rVV10": 5.61, "HSE06-D3(BJ)": 5.86}, "positions_Å": "Al1 8.70 10.99 9.57; Cl2 9.21 10.79 7.44; Cl3 6.63 10.59 10.17; Cl4 10.22 11.57 11.05; P5 9.36 8.59 9.86; C6 9.63 8.00 11.57; C7 8.61 8.51 12.59; C8 10.94 8.18 9.02; C9 12.11 9.12 9.31; C10 8.25 7.37 9.06; C11 7.00 6.97 9.85; H12 9.67 6.91 11.55; H13 10.63 8.36 11.85; H14 7.59 8.22 12.33; H15 8.64 9.60 12.65; H16 8.84 8.11 13.58; H17 11.19 7.15 9.30; H18 10.72 8.18 7.95; H19 13.01 8.76 8.81; H20 12.32 9.18 10.38; H21 11.90 10.12 8.95; H22 8.85 6.48 8.84; H23 7.97 7.81 8.10; H24 6.40 6.28 9.26; H25 6.39 7.84 10.09; H26 7.27 6.47 10.78; P27 8.09 13.38 9.25; C28 9.49 14.56 9.18; C29 10.49 14.25 8.06; C30 7.14 13.64 7.70; C31 6.72 15.07 7.39; C32 7.01 14.08 10.55; C33 7.53 13.86 11.97; H34 9.99 14.48 10.15; H35 9.10 15.57 9.10; H36 11.31 14.97 8.08; H37 10.90 13.25 8.17; H38 10.02 14.31 7.08; H39 7.75 13.22 6.90; H40 6.27 12.98 7.79; H41 6.08 15.49 8.17; H42 6.17 15.11 6.45; H43 7.59 15.73 7.28; H44 6.87 15.14 10.35; H45 6.04 13.59 10.43; H46 7.60 12.79 12.20; H47 8.51 14.30 12.12; H48 6.84 14.31 12.69"}, {"state": "HCl", "formula": "HCl", "bonded_neighbours_Å": {"H1": "Cl2 1.28"}, "bader_charges_e": {"H1": 0.29, "Cl2": -0.29}}, {"state": "H₂O", "formula": "H₂O", "bonded_neighbours_Å": {"H1": "O2 0.96"}, "bader_charges_e": {"H1": 0.57, "O2": -1.14}}]}, "notes_on_the_results": {"doubts": ["In the surface with 3 Cl and 2 PEt₃ on its Al atom and 3 H on its O atoms the ligands come within 2.4 Å of their periodic images, so its energy is that of a crowded layer."]}, "run_times": ["r²SCAN+rVV10 relaxation in our DFT code, with the learned potential PET-MAD choosing the steps, 16 runs (140 to 190 atoms): 36 to 243 s each on 16 vCPUs (AMD EPYC, AMD EPYC 9755, Intel Xeon, Intel Xeon 6975P-C).", "r²SCAN+rVV10 single point in our DFT code, with a search for lower electronic states, 16 runs (140 to 190 atoms): 47 to 256 s each on 16 vCPUs (AMD EPYC, AMD EPYC 9755, Intel Xeon, Intel Xeon 6975P-C, Intel Xeon Platinum 8488C).", "search for low forms with the learned potential PET-MAD and D3(BJ), 26 runs (142 to 190 atoms): 1,371 to 8,160 s each on 16 vCPUs (AMD EPYC, Intel Xeon).", "search for low forms with the learned potential PET-MAD and D3(BJ) (140 atoms): 2,277 s on 32 vCPUs (Intel Xeon).", "rev-vdW-DF2 single point in our DFT code, with a search for lower electronic states, 5 runs (140 to 190 atoms): 32 to 98 s each on 16 vCPUs (AMD EPYC, AMD EPYC 9755).", "RPBE single point in our DFT code, with a search for lower electronic states, 5 runs (140 to 190 atoms): 20 to 76 s each on 16 vCPUs (AMD EPYC, AMD EPYC 9755, Intel Xeon).", "HSE06-D3(BJ) single point in our DFT code, with a search for lower electronic states, 3 runs (140 to 142 atoms): 14 to 16 s each on one H200.", "ωB97M-V single point in our DFT code, with a search for lower electronic states, 2 runs (140 to 142 atoms): 20 to 26 s each on one H200.", "HSE06-D3(BJ) single point in our DFT code, with a search for lower electronic states, 2 runs (168 to 190 atoms): 18 to 24 s each on one H100.", "ωB97M-V single point in our DFT code, with a search for lower electronic states, 3 runs (142 to 190 atoms): 30 to 32 s each on one H100.", "search for a molecule's low forms with the learned potential OrbMol-v2, 4 runs (2 to 48 atoms): 8 to 367 s each on 8 vCPUs (AMD EPYC, Intel Xeon).", "r²SCAN+rVV10 relaxation of a molecule in our DFT code, with the learned potential OrbMol-v2 choosing the steps, 6 runs (2 to 48 atoms): 13 to 161 s each on 16 vCPUs (AMD EPYC, Intel Xeon).", "r²SCAN+rVV10 single point of a molecule in our DFT code, with a search for lower electronic states, 4 runs (2 to 22 atoms): 32 to 63 s each on 8 vCPUs (AMD EPYC).", "rev-vdW-DF2 single point of a molecule in our DFT code, with a search for lower electronic states, 3 runs (2 to 22 atoms): 18 to 40 s each on 8 vCPUs (AMD EPYC).", "RPBE single point of a molecule in our DFT code, with a search for lower electronic states, 3 runs (2 to 22 atoms): 9 to 18 s each on 8 vCPUs (AMD EPYC).", "HSE06-D3(BJ) single point of a molecule in our DFT code, with a search for lower electronic states (22 atoms): 15 s on one H200.", "ωB97M-V single point of a molecule in our DFT code, with a search for lower electronic states (22 atoms): 21 s on one H200.", "r²SCAN+rVV10 single point of a molecule in our DFT code, with a search for lower electronic states, 2 runs (48 atoms): 136 to 237 s each on 16 vCPUs (Intel Xeon Platinum 8259CL, Intel Xeon Platinum 8488C).", "rev-vdW-DF2 single point of a molecule in our DFT code, with a search for lower electronic states (48 atoms): 77 s on 16 vCPUs (AMD EPYC 9755).", "RPBE single point of a molecule in our DFT code, with a search for lower electronic states (48 atoms): 88 s on 16 vCPUs (Intel Xeon Platinum 8259CL).", "HSE06-D3(BJ) single point of a molecule in our DFT code, with a search for lower electronic states (48 atoms): 20 s on one H100.", "ωB97M-V single point of a molecule in our DFT code, with a search for lower electronic states (48 atoms): 32 s on one H100.", "HSE06-D3(BJ) single point of a molecule in our DFT code, with a search for lower electronic states, 2 runs (2 to 3 atoms): 17 to 20 s each on 8 vCPUs (AMD EPYC).", "ωB97M-V single point of a molecule in our DFT code, with a search for lower electronic states, 2 runs (2 to 3 atoms): 60 to 66 s each on 8 vCPUs (AMD EPYC).", "r²SCAN+rVV10 single point of the bulk crystal in our DFT code, with a search for lower electronic states (10 atoms): 4 s on 16 vCPUs (AMD EPYC).", "rev-vdW-DF2 single point of the bulk crystal in our DFT code, with a search for lower electronic states (10 atoms): 5 s on 16 vCPUs (AMD EPYC).", "RPBE single point of the bulk crystal in our DFT code, with a search for lower electronic states (10 atoms): 4 s on 16 vCPUs (AMD EPYC).", "HSE06-D3(BJ) single point of the bulk crystal in our DFT code, with a search for lower electronic states (10 atoms): 13 s on one H200.", "ωB97M-V single point of the bulk crystal in our DFT code, with a search for lower electronic states (10 atoms): 15 s on one H200."]}